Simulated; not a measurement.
{"formula": "Mg2Ag4Ga5", "space_group": "Immm", "property": "plasma frequency and Fermi velocity", "method": {"name": "r²SCAN", "program": "The DFT code and BoltzTraP2 26.3.1", "known_error": "In our tests on 28 metals, its plasma frequencies missed the measured ones by 13% in the median and were mostly too high, most of all in the magnets Fe and FeSn, at 1.7 and 2.6 times the measured."}, "notes": ["BoltzTraP2 interpolated the bands from 1220 irreducible k-points. The sums over the Fermi surface are at 300 K, without spin–orbit coupling. The plasma frequency is Drude's, unscreened. All electrons are taken to have one mean free path λ, which isn't calculated. Correlations that make electrons heavier are left out."], "values": {"plasma_frequency_eV": 5.75, "rms_fermi_velocity_1e5_m_per_s": 8.64, "resistivity_times_mean_free_path_1e-16_ohm_m2": 14.0, "lowest_plasma_frequency_eV": 5.2, "highest_plasma_frequency_eV": 6.45, "resistivity_times_mean_free_path_along_best_axis_1e-16_ohm_m2": 11.7, "resistivity_times_mean_free_path_along_worst_axis_1e-16_ohm_m2": 16.2}, "structure": {"cell": {"a": 5.181, "b": 8.553, "c": 8.969}, "sites": [["Mg", "4i", 0, 0, 0.195], ["Ag", "8l", 0, 0.3248, 0.2635], ["Ga", "2b", 0, 0.5, 0.5], ["Ga", "8n", 0.2532, 0.3403, 0]], "relaxed_in": "r²SCAN", "starting_structure": "a calculated one from the Alexandria database"}, "ground_state": {"method": "r²SCAN", "program": "dft", "energy_above_hull_meV_per_atom": 53, "magnetic_order": "none"}, "notes_on_the_results": {"notes": ["The plasma frequency is 6.45 eV along a, 5.51 along c and 5.20 along b, with a root mean square of 5.75. On their own k-mesh, these sums have 0.31 states per eV and atom at the Fermi level.", "The resistivity times λ is 11.7 × 10⁻¹⁶ Ω m² along a, 14.8 along c and 16.2 along b, with a harmonic mean of 14.0."]}, "run_times": {"this_property": ["r²SCAN single point with band energies, 7 runs (11 atoms, 256 k-points): from 13 s (bands at 71 k-points) to 34 s (bands at 1,220 k-points) on 16 vCPUs (AMD EPYC), summing to 2.6 min.", "BoltzTraP2, band interpolation and Boltzmann transport, 4 runs (11 atoms): from 9 s (7 bands, 200 irreducible k-points) to 21 s (8 bands, 1,220 irreducible k-points) on 4 vCPUs (AMD EPYC), summing to 59 s.", "Together these used 45 vCPU-minutes."]}}